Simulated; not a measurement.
{"formula": "Ba6Hf5S16", "space_group": "I4/mmm", "property": "surface energy and band edges", "of": {"face": "(0 0 1)", "termination": "S, with Ba at 0.45 Å beneath it as cut"}, "method": {"name": "r²SCAN+rVV10 on a slab, with HSE06 for the band edges that are marked so", "program": "dft", "known_error": "In our tests on ten faces, ionisation energies were on average 0.4 eV off in HSE06 and 0.8 in r²SCAN, and up to 1.1 and 1.7 too low (MgO), and seven faces' affinities 0.3 and 0.4 eV off on average, and up to 0.9 and 1.2; the surface energy is untested."}, "notes": ["The band edges are the crystal's own, and leave out the face's states in the gap.", "The cut breaks 8.1 Ba–S (3.10 Å) bonds per nm², for the two new faces together.", "The slab is bare and stoichiometric. A learned potential (PET-OMat) chose its cut and starting positions, from which r²SCAN+rVV10 relaxed it, with its middle held. A reconstruction may have been missed.", "The values leave out spin–orbit coupling."], "caution": "The crystal's structure or ground state is in some doubt; see the notes after the results.", "values": {"surface_energy_J_per_m2": 0.45, "ionisation_energy_eV": 4.25, "electron_affinity_eV": 3.4, "ionisation_energy_hse06_eV": 4.56, "electron_affinity_hse06_eV": 3.23, "gap_at_face_eV": 0.72, "empty_surface_states_below_conduction_bottom_eV": 0.13, "tensile_surface_stress_averaged_over_directions_N_per_m": 0.5, "outer_atoms_move_out_from_slab_middle_A": {"S": 0.02}}, "structure": {"cell": {"a": 4.968, "c": 55.343}, "sites": [["Ba", "4e", 0, 0, 0.2821], ["Ba", "4e", 0, 0, 0.3672], ["Ba", "4e", 0, 0, 0.4555], ["Hf", "2a", 0, 0, 0], ["Hf", "4e", 0, 0, 0.0903], ["Hf", "4e", 0, 0, 0.1813], ["S", "4c", 0, 0.5, 0], ["S", "4e", 0, 0, 0.045], ["S", "4e", 0, 0, 0.135], ["S", "4e", 0, 0, 0.2261], ["S", "8g", 0, 0.5, 0.0897], ["S", "8g", 0, 0.5, 0.1788]], "relaxed_in": "r²SCAN+rVV10", "starting_structure": "a calculated one from the Materials Project", "slab": {"atoms": 54, "thickness_A": 55.3, "surface_cell": {"a": 4.97, "b": 4.97, "gamma": 90.0}}}, "ground_state": {"method": "r²SCAN+rVV10", "program": "dft", "energy_above_hull_meV_per_atom": 17, "magnetic_order": "none"}, "notes_on_the_results": {"notes": ["The remaining notes are on the crystal's structure and ground state.", "At its size, the gap in r²SCAN+rVV10 is typically 20 to 40% too narrow, by our tests, and can be under half the real one."]}, "run_times": {"this_property": ["The learned potential PET-OMat, first guess at the structure, which DFT may not use (27 atoms): 10 s on 4 vCPUs (Intel Xeon).", "The learned potential PET-OMat, screening and relaxations of candidate slabs, 5 runs: from 9 s (at most 128 atoms) to 6.7 min (at most 128 atoms, 11 faces) on 16 vCPUs, summing to 12 min.", "r²SCAN+rVV10 relaxation in a fixed cell (27 atoms, 25 k-points, cell with vacuum, 4 steps): 23 s on 4 vCPUs (AMD EPYC 9R45).", "r²SCAN+rVV10 single point, 2 runs (27 atoms): 25 s (36 k-points, cell with vacuum) and 43 s (72 k-points) on 4 vCPUs.", "r²SCAN+rVV10 relaxation in a fixed cell, 3 runs (cell with vacuum): from 22 s (54 atoms, 25 k-points, 2 steps) to 5.7 min (216 atoms, 5 k-points, 6 steps) on 16 vCPUs (AMD EPYC), summing to 8.5 min.", "r²SCAN+rVV10 single point, 10 runs: from 31 s (27 atoms, 84 k-points) to 13 min (135 atoms, 22 k-points, cell with vacuum) on 16 vCPUs, summing to 52 min.", "r²SCAN+rVV10 single point (27 atoms, 16 k-points, cell with vacuum): 23 s on 4 vCPUs (AMD EPYC).", "r²SCAN+rVV10 single point with band energies, 3 runs: from 13 s (27 atoms, 49 k-points, bands at 1 k-point) to 13 min (216 atoms, 6 k-points, bands at 13 k-points, cell with vacuum) on 16 vCPUs (AMD EPYC), summing to 15 min.", "HSE06 single point with band energies (27 atoms, 49 k-points, bands at 2 k-points): 81 s on 32 vCPUs (AMD EPYC).", "HSE06 single point (27 atoms, 16 k-points, cell with vacuum): 56 s on 16 vCPUs (AMD EPYC).", "Together these used 25 vCPU-hours.", "These runs were for 4 cuts of its faces together."]}}